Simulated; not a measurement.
{"formula": "La6CoTe2", "space_group": "P-62m", "property": "a calculation that gave no result", "of": {"calculation": "magnetocrystalline anisotropy", "settings": {"functional": "r2SCAN", "self-consistent": false}}, "method": {"name": "magnetocrystalline anisotropy, for the crystal as relaxed in r²SCAN+rVV10", "program": "dft"}, "caution": "The crystal's structure or ground state is in some doubt; see the notes after the results.", "structure": {"cell": {"a": 8.778, "c": 4.016}, "sites": [["La", "3f", 0.4154, 0, 0], ["La", "3g", 0.7668, 0, 0.5], ["Co", "1a", 0, 0, 0], ["Te", "2d", "1/3", "2/3", 0.5]], "relaxed_in": "r²SCAN+rVV10", "starting_structure": "a calculated one from the Alexandria database"}, "ground_state": {"method": "r²SCAN+rVV10", "program": "dft", "energy_above_hull_meV_per_atom": 37, "magnetic_order": "antiferromagnetic", "kind_of_order_is_decided_in_this_method": false}, "notes_on_the_results": {"notes": ["The anisotropy is not settled, since the spins' response to spin–orbit coupling could not be solved.", "The remaining notes are on the crystal's structure and ground state.", "The magnetic order is undecided, since the lowest states are too close to rank with confidence. DFT often gives a metal weak moments that the real one lacks, so this one's may not be real.", "In its magnetic order, a distortion strains the crystal by up to 0.2% and shifts atoms by up to 0.03 Å, which is averaged out in the structure that is given."]}, "run_times": {"this_calculation": ["r²SCAN single point with force-theorem magnetic anisotropy, stopped by an error (18 atoms, 135 k-points, spin-polarised): 19 min on 16 vCPUs (AMD EPYC)."]}}